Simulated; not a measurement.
{"material": "amorphous Si₇₀H₁₁N₁₁C₈ at 2.339 g/cm³", "family": "covalent amorphous films", "design": {"base": "Si", "second": "N", "second_percent": 11, "third": "C", "third_percent": 8, "fourth": "H", "fourth_percent": 11, "packing": 97}, "nominal_atomic_percent": {"C": 8.0, "H": 11.0, "N": 11.0, "Si": 70.0}, "method": "One cell of this glass, which learned potentials quenched from the melt and DFT then relaxed. One cell's values scatter about the glass's. Springs hindered gas molecules from forming while it was hot, and where there is Si they also hinder any O from bonding to C or H. The density is an input. So fast a quench leaves far more dangling bonds than a real film has, and the composition may really crystallise or unmix. VASP then calculated the cells in r²SCAN+rVV10 at one k-point, without spin. A cell counts as relaxed if no force is over 0.15 eV/Å. A learned potential proposes how the ions follow a strain or a field, and directions in which it slides are pinned. That can leave one cell's modulus a fifth too high. The moduli are Voigt's averages, an upper bound. Neighbours are counted within 0.4 Å of the sum of their covalent radii but not across four-membered rings, and their means are over the atoms other than hydrogen. The mean bond length averages each kind of bond's median, and leaves out bonds to hydrogen. The formation energy is from the elements' crystals and molecules, whose runs had their own cutoff and k-meshes, with no correction. The electrons' responses are plain r²SCAN's. The spectrum is of independent electrons on a finer mesh, with the empty bands raised by HSE06's shift. The index is at 633 nm, from ε∞ in a finite field, with that spectrum's dispersion. A defect's absorption can pull a cell's index below √ε∞.", "check_against_measurements": {"summary": "Against measurements on deposited films, at their measured densities, this method's mean error, and its root-mean-square error in a change, were: Young's modulus 15% high and 31% (9 cases, and 4 with no value); index 31% high and 76% (10 cases, and 7 with no value); dielectric constant κ 4% low and 23% (13 cases, and 1 with no value). Over amorphous materials of all sorts, they were 1% high and 2% for 50 bond lengths, and 1% high and 13% for 53 coordination numbers. The index did no better than predicting no change. No formation energy or thermal conductivity was compared.", "properties": {"Young's modulus": {"bar": "missed, with an error in a change of 31%, against a bar of 22% and 143% for predicting no change", "least_change_taken_as_resolved": "37%"}, "dielectric constant κ": {"bar": "missed, with an error in a change of 23%, against a bar of 15% and 40% for predicting no change", "least_change_taken_as_resolved": "27%"}, "mean bond length": {"bar": "missed, with an error in a change of 2.7% among films, against a bar of 2% and 22% for predicting no change", "least_change_taken_as_resolved": "4%"}, "mean coordination number": {"bar": "missed, with an error in a change of 13% (15% among films), against a bar of 10% and 69% for predicting no change", "least_change_taken_as_resolved": "17%"}}, "failed": {"refractive index": "an error in a change of 76%, against a bar of 3.5% and 18% for predicting no change"}}, "atoms_in_the_cell": {"C": 8, "H": 12, "N": 12, "Si": 75}, "density_g_per_cm3": 2.339, "youngs_modulus_gpa": 117.923, "mean_coordination": 3.832, "mean_bond_length_angstrom": 2.174, "formation_energy_ev_per_atom": 0.018, "pressure_gpa": 0.745, "bulk_modulus_gpa": 75.93, "shear_modulus_gpa": 47.505, "hse06_gap_between_levels_at_gamma_ev": 0.394, "failures": ["It gave no response to a field. Its gap in r²SCAN is under 0.25 eV, which is too narrow for a finite field."], "structure_from_the_learned_potential": {"cubic_cell_side_angstrom": 11.915, "positions_angstrom": {"C": [[2.762, 5.351, 5.501], [0.021, 1.244, 6.941], [2.818, 0.323, 6.872], [2.999, 10.774, 7.137], [2.308, 10.293, 8.405], [1.074, 10.614, 8.826], [3.848, 4.578, 4.754], [1.904, 2.545, 5.032]], "H": [[4.848, 8.829, 8.35], [2.625, 10.158, 6.308], [2.917, 9.617, 9.009], [3.325, 10.392, 3.995], [10.402, 3.194, 6.063], [3.161, 5.687, 6.459], [2.462, 6.284, 5.012], [4.061, 10.515, 7.227], [4.823, 5.066, 4.898], [1.832, 6.563, 7.659], [5.189, 5.19, 7.199], [4.217, 1.15, 9.135]], "N": [[11.201, 10.403, 6.654], [3.427, 4.954, 9.115], [3.949, 2.887, 7.205], [7.655, 2.99, 4.054], [0.503, 8.62, 4.764], [10.987, 2.916, 9.062], [1.127, 4.056, 7.512], [1.78, 1.983, 9.141], [10.406, 10.283, 3.964], [5.063, 1.894, 4.611], [1.02, 11.508, 4.723], [10.465, 0.037, 8.974]], "Si": [[4.064, 6.672, 0.427], [9.328, 2.885, 0.608], [2.647, 1.138, 2.242], [6.181, 5.748, 0.877], [11.449, 7.821, 10.589], [1.287, 4.196, 5.802], [11.704, 11.553, 7.847], [10.135, 9.038, 6.971], [2.161, 11.148, 3.437], [9.65, 8.531, 9.238], [9.42, 4.962, 11.43], [1.844, 5.328, 8.478], [2.5, 10.001, 11.884], [7.464, 11.382, 7.935], [5.678, 8.996, 9.571], [7.895, 6.368, 4.537], [7.392, 4.255, 5.201], [3.491, 4.809, 10.865], [5.158, 9.899, 1.446], [1.449, 1.967, 10.866], [6.147, 11.252, 9.903], [11.411, 10.962, 0.338], [7.406, 11.728, 3.443], [5.168, 3.778, 1.686], [5.015, 0.793, 11.403], [0.496, 2.588, 8.15], [7.479, 7.473, 9.3], [9.534, 5.3, 7.372], [7.824, 3.632, 7.411], [1.085, 9.9, 1.797], [8.124, 1.383, 6.733], [3.799, 2.825, 5.433], [3.355, 7.201, 2.698], [10.745, 1.655, 3.622], [7.163, 9.601, 4.389], [11.795, 10.266, 5.03], [3.212, 1.549, 8.125], [1.037, 8.028, 3.168], [8.007, 11.582, 11.25], [1.286, 4.453, 2.113], [8.127, 1.971, 10.687], [5.94, 0.123, 1.613], [6.581, 3.645, 9.561], [9.712, 11.576, 3.043], [7.056, 7.154, 2.465], [4.439, 8.761, 11.496], [0.465, 5.7, 10.224], [10.411, 6.875, 0.527], [6.806, 1.597, 4.771], [9.208, 10.842, 9.426], [4.787, 1.768, 2.869], [9.072, 3.154, 2.985], [11.084, 5.295, 5.562], [7.298, 5.575, 10.727], [11.255, 1.388, 11.91], [5.036, 3.13, 11.377], [10.536, 4.584, 9.404], [10.235, 1.54, 9.814], [11.045, 7.636, 5.332], [1.48, 0.882, 5.834], [1.075, 2.466, 3.305], [9.244, 10.525, 0.991], [5.352, 8.51, 3.239], [7.928, 7.078, 6.972], [9.84, 5.283, 3.637], [8.937, 8.292, 1.648], [4.656, 4.177, 8.143], [2.81, 0.425, 0.03], [9.454, 8.791, 3.888], [3.491, 4.895, 2.924], [11.64, 6.197, 2.384], [0.657, 9.884, 10.496], [1.456, 4.164, 11.722], [7.837, 9.473, 6.583], [10.395, 1.696, 5.949]]}}, "structure_relaxed_by_dft": {"cubic_cell_side_angstrom": 11.915, "positions_angstrom": {"C": [[2.788, 5.348, 5.506], [0.032, 1.236, 6.952], [2.872, 0.349, 6.842], [3.06, 10.788, 7.148], [2.355, 10.3, 8.389], [1.116, 10.63, 8.822], [3.867, 4.561, 4.758], [1.894, 2.551, 5.033]], "H": [[4.783, 8.737, 8.383], [2.716, 10.158, 6.309], [2.951, 9.611, 8.997], [3.346, 10.429, 4.026], [10.406, 3.197, 6.114], [3.187, 5.684, 6.469], [2.496, 6.286, 5.01], [4.129, 10.543, 7.254], [4.853, 5.042, 4.89], [1.824, 6.569, 7.621], [5.241, 5.215, 7.243], [4.228, 1.127, 9.153]], "N": [[11.211, 10.4, 6.663], [3.401, 4.969, 9.133], [3.954, 2.909, 7.219], [7.618, 2.954, 3.999], [0.519, 8.623, 4.773], [10.97, 2.903, 9.052], [1.128, 4.056, 7.514], [1.782, 1.983, 9.15], [10.415, 10.254, 3.969], [5.072, 1.875, 4.609], [1.019, 11.521, 4.734], [10.472, 0.011, 8.983]], "Si": [[4.061, 6.648, 0.447], [9.353, 2.882, 0.601], [2.649, 1.155, 2.26], [6.192, 5.738, 0.879], [11.457, 7.839, 10.581], [1.3, 4.206, 5.798], [11.722, 11.552, 7.856], [10.128, 9.052, 6.967], [2.174, 11.167, 3.466], [9.632, 8.511, 9.229], [9.436, 4.97, 11.425], [1.825, 5.346, 8.468], [2.516, 10.018, 11.891], [7.449, 11.373, 7.924], [5.658, 8.995, 9.563], [7.852, 6.373, 4.475], [7.424, 4.245, 5.15], [3.451, 4.819, 10.891], [5.206, 9.894, 1.452], [1.444, 1.995, 10.867], [6.136, 11.256, 9.89], [11.431, 10.972, 0.352], [7.411, 11.687, 3.46], [5.172, 3.787, 1.681], [4.988, 0.803, 11.391], [0.497, 2.583, 8.152], [7.453, 7.458, 9.315], [9.511, 5.32, 7.353], [7.783, 3.634, 7.349], [1.104, 9.914, 1.811], [8.126, 1.367, 6.719], [3.803, 2.802, 5.442], [3.32, 7.185, 2.701], [10.736, 1.644, 3.648], [7.175, 9.534, 4.383], [11.803, 10.27, 5.036], [3.23, 1.544, 8.128], [1.032, 8.037, 3.168], [8.0, 11.595, 11.248], [1.266, 4.457, 2.13], [8.127, 1.995, 10.663], [5.948, 0.154, 1.589], [6.544, 3.639, 9.619], [9.709, 11.563, 3.071], [7.013, 7.215, 2.404], [4.462, 8.741, 11.514], [0.417, 5.7, 10.2], [10.4, 6.905, 0.519], [6.807, 1.558, 4.772], [9.181, 10.836, 9.412], [4.791, 1.778, 2.867], [9.066, 3.135, 2.977], [11.087, 5.291, 5.556], [7.298, 5.569, 10.743], [11.265, 1.391, 11.908], [4.997, 3.138, 11.369], [10.502, 4.571, 9.383], [10.235, 1.519, 9.822], [11.063, 7.635, 5.343], [1.491, 0.897, 5.853], [1.05, 2.458, 3.311], [9.257, 10.558, 0.98], [5.276, 8.519, 3.269], [7.867, 7.069, 6.964], [9.822, 5.284, 3.629], [8.906, 8.323, 1.605], [4.645, 4.203, 8.162], [2.784, 0.45, 0.05], [9.486, 8.748, 3.852], [3.484, 4.879, 2.928], [11.626, 6.215, 2.38], [0.676, 9.898, 10.491], [1.408, 4.191, 11.726], [7.833, 9.487, 6.575], [10.405, 1.698, 5.974]]}}, "run_times": ["melt and quenches on learned NEPs in LAMMPS, and an anneal on PET-MAD-S 1.6, 6 runs (107 to 110 atoms): 4,404 to 5,458 s each on 4 vCPUs (AMD EPYC).", "r²SCAN+rVV10 relaxation in VASP, 6 runs (107 to 110 atoms): 419 to 822 s each on 16 vCPUs (AMD EPYC, Intel Xeon).", "r²SCAN response to a field in VASP, 3 runs (109 to 110 atoms): 909 to 2,118 s each on 16 vCPUs (AMD EPYC, Intel Xeon).", "r²SCAN+rVV10 force constants in VASP, 3 runs (109 to 110 atoms): 597 to 681 s each on 16 vCPUs (AMD EPYC, Intel Xeon).", "r²SCAN+rVV10 elastic constants in VASP, 6 runs (107 to 110 atoms): 862 to 3,352 s each on 16 vCPUs (AMD EPYC, Intel Xeon).", "HSE06 levels in VASP, 4 runs (107 to 110 atoms): 115 to 253 s each on 16 vCPUs (AMD EPYC, Intel Xeon).", "r²SCAN optical spectrum in VASP, 4 runs (107 to 110 atoms): 519 to 946 s each on 16 vCPUs (AMD EPYC, Intel Xeon).", "r²SCAN response to a field in VASP, with no result: 77 s on 16 vCPUs (Intel Xeon)."]}